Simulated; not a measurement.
{"formula": "Zn3BeSe4", "space_group": "P-43m", "property": "lattice thermal conductivity", "of": {"temperature_K": 600}, "method": {"name": "the phonons' Boltzmann equation with three-phonon, four-phonon and isotope scattering, and wave-like tunnelling between branches, on forces from r²SCAN", "program": "The DFT code, phono3py 4.13 and FourPhonon 1.3, with our own scripts for the force constants", "known_error": "In our test of r²SCAN near 300 K on 44 crystals that are bonded in three dimensions, it lay typically 13% above single crystals' measured values and 50% above polycrystals', and one in ten was off by a factor of 2."}, "notes": ["Zn and Be are ordered here on sites with like surroundings, over which a real sample may mix them at random. The conductivity is the ordered model's. Scattering by disorder is left out, so the disordered alloy's may be several times lower, above all where it mixes unlike masses.", "The conductivity is a mean over directions, for the perfect lattice as it is at 0 K, whether or not that survives to this temperature.", "The force constants were fitted to the forces in 78 randomly displaced supercells, with Born charges found by perturbation theory with r²SCAN.", "The strongest bonds set the cubic forces' share, which says little of a loosely held atom.", "The carriers' medians are weighted by the heat that each mode carries, and that of the free path needn't be the product of the other two. These medians follow whichever modes still carry the heat, so more scattering can raise them.", "Branches are counted from the lowest at each wavevector.", "The phonons' mesh has 1,331 wavevectors, and a listed mode's share of the heat is that of all its equivalent wavevectors together. The modes nearest Γ also stand for the longer waves that the mesh misses, so their shares, and those of the lowest frequencies, depend on the mesh. The four-phonon rates are sampled at random, so the lifetime and share of a mode that is scattered mostly that way can be far off.", "Tunnelling between branches is in the conductivity, and is left out of the shares of the heat and of the medians.", "The grains' walls are taken to scatter every phonon.", "Wavevectors q are in the reciprocal axes of the conventional cell.", "The remaining notes are on the crystal's structure and ground state.", "The gap in r²SCAN is typically 20 to 30% too narrow, by our tests."], "structure": {"cell": {"a": 5.54}, "sites": [["Zn", "3c", 0, 0.5, 0.5], ["Be", "1a", 0, 0, 0], ["Se", "4e", 0.2367, 0.2367, 0.2367]], "relaxed_in": "r²SCAN", "starting_structure": "a calculated one, made by putting other elements into a structure from the Materials Project or the Crystallography Open Database and relaxing it with the learned potential PET-OMat"}, "values": {"conductivity_W_per_m_K": 7.0, "isotopically_pure_conductivity_W_per_m_K": 7.2, "conductivity_in_100_nm_grains_W_per_m_K": 4.3, "frequency_below_which_heat_is_carried_in_100_nm_grains_cm-1": {"50%": 62, "90%": 112}, "percent_of_heat_by_the_lowest_three_branches_in_100_nm_grains": 66, "lattice_thermal_diffusivity_mm2_per_s": 3.7, "isochoric_heat_capacity_MJ_per_m3_K": 1.9, "heat_carriers": {"median_free_path_nm": 55, "median_speed_km_per_s": 2.2, "median_lifetime_ps": 21, "percent_of_heat_capacity_that_carries_half_the_heat": 1.5}, "frequency_below_which_heat_is_carried_cm-1": {"50%": 53, "90%": 99}, "percent_of_heat_by_frequency_cm-1": {"0 to 20": 9, "20 to 40": 22, "40 to 60": 30, "60 to 80": 19, "80 to 100": 10, "100 to 120": 3, "120 to 140": 1, "140 to 160": 1, "over 160": 4}, "percent_of_heat_by_branch": {"1": 31, "2": 23, "3": 22, "4": 3, "5": 2, "6": 6, "7 to 24": 13}, "modes_that_carry_the_most_heat": [{"branch": 3, "at": "q = (1/11, 0, 0)", "equivalent_wavevectors": 6, "frequency_cm-1": 24, "speed_km_per_s": 4.4, "lifetime_ps": 84, "percent_of_heat": 4.7}, {"branch": 3, "at": "q = (1/11, 1/11, 0)", "equivalent_wavevectors": 12, "frequency_cm-1": 37, "speed_km_per_s": 4.7, "lifetime_ps": 43, "percent_of_heat": 4.6}, {"branch": 3, "at": "q = (2/11, 1/11, 0)", "equivalent_wavevectors": 24, "frequency_cm-1": 56, "speed_km_per_s": 4.3, "lifetime_ps": 26, "percent_of_heat": 3.7}, {"branch": 1, "at": "q = (1/11, 1/11, 0)", "equivalent_wavevectors": 12, "frequency_cm-1": 16, "speed_km_per_s": 2.0, "lifetime_ps": 170, "percent_of_heat": 3.6}, {"branch": 1, "at": "q = (1/11, 0, 0)", "equivalent_wavevectors": 6, "frequency_cm-1": 16, "speed_km_per_s": 2.9, "lifetime_ps": 120, "percent_of_heat": 2.9}, {"branch": 2, "at": "q = (1/11, 0, 0)", "equivalent_wavevectors": 6, "frequency_cm-1": 16, "speed_km_per_s": 2.9, "lifetime_ps": 120, "percent_of_heat": 2.9}, {"branch": 1, "at": "q = (2/11, 1/11, 0)", "equivalent_wavevectors": 24, "frequency_cm-1": 28, "speed_km_per_s": 2.6, "lifetime_ps": 46, "percent_of_heat": 2.6}, {"branch": 3, "at": "q = (2/11, 1/11, 1/11)", "equivalent_wavevectors": 24, "frequency_cm-1": 64, "speed_km_per_s": 4.5, "lifetime_ps": 16, "percent_of_heat": 2.4}], "heat_capacity_weighted_anharmonic_linewidth_percent_of_frequency": 1.9, "that_linewidth_without_four_phonon_scattering_percent": 0.9, "cubic_forces_at_classical_thermal_displacements_percent_of_harmonic": 27, "four_phonon_percent_of_heat_carrying_phonons_scattering": 24, "tunnelling_percent_of_conductivity": 3}, "ground_state": {"method": "r²SCAN", "program": "dft", "energy_above_hull_meV_per_atom": 17, "magnetic_order": "none"}, "notes_on_the_results": {"notes": ["The conductivity would be 36% higher without four-phonon scattering, and 1% lower in the relaxation-time approximation.", "Our own correction for the longest sound waves, which phono3py's mesh samples poorly, gives 9% of the conductivity.", "Tunnelling isn't calculated again for the mean values without four-phonon scattering, with one isotope of each element and in grains, but is held at 0.18 W/(m K).", "By the fitted force constants, the lowest optical mode at Γ is 76 cm⁻¹, with 61% of its kinetic energy on Zn and 39% on Se; and the lowest mode of the waves that double the cell, at R, is 60 cm⁻¹, with 52% of its kinetic energy on Zn and 48% on Se.", "A separate calculation of its harmonic spectrum, by frozen waves, found no imaginary mode at its own wavevectors."]}, "run_times": {"this_property": ["Drawing of randomly displaced supercells: 1 s on 4 vCPUs (AMD EPYC).", "r²SCAN single point, 48 runs: from 11 s (40 atoms, 9 k-points) to 32 s (40 atoms, 12 k-points) on 16 vCPUs, summing to 12 min.", "r²SCAN single point, 34 runs: from 17 s (24 atoms, 9 k-points) to 39 s (32 atoms, 12 k-points) on 4 vCPUs (AMD EPYC), summing to 17 min.", "r²SCAN DFPT permittivity and Born charges with their ground state (8 atoms, 5×5×5 k-mesh, further k-points of its own for the field's response): 31 s on 4 vCPUs (AMD EPYC).", "phono3py and FourPhonon, phonon Boltzmann transport with three-phonon scattering and randomly sampled four-phonon processes, after a fit of force constants to given forces (8 atoms, 1,331 three-phonon q-points): 55 s on 16 vCPUs (Intel Xeon).", "Together these used 4.6 vCPU-hours."]}}